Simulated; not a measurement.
{"formula": "Ag2Au", "space_group": "C2/m", "property": "electric field gradients and quadrupole couplings", "method": {"name": "r²SCAN", "program": "dft", "known_error": "These runs use's own PAW data, which differ from the ground state's."}, "notes": ["The gradients are for atoms at rest. Vzz is the tensor's principal value of largest size. A coupling is the size of eQVzz/h, for the isotope's tabulated quadrupole moment Q (Stone, IAEA, INDC(NDS)-0833, 2021). A site's number counts its element's sites in the structure's order.", "Spin–orbit coupling is left out, which can move the gradients at and beside Au. In our tests it moved some heavy elements' by next to nothing, and Bi's in Bi₂Se₃ by over half."], "caution": "Some of these results are doubtful; see the notes after them.", "values": {"sites": {"Ag1": {"Vzz_1e21_V_per_m2": -1.97, "asymmetry": 0.29}, "Ag2": {"Vzz_1e21_V_per_m2": -1.88, "asymmetry": 0.31}, "Au": {"Vzz_1e21_V_per_m2": 5.61, "asymmetry": 0.85, "Vzz_axis": "at 90° to its shortest bond (to Au)", "isotope": "197Au", "quadrupole_coupling_size_MHz": 74.2, "highest_NQR_line_MHz": 41.4}}}, "structure": {"cell": {"a": 10.831, "b": 2.881, "c": 6.95, "beta": 105.74}, "sites": [["Ag", "4i", 0.0274, 0, 0.3063], ["Ag", "4i", 0.363, 0, 0.9742], ["Au", "4i", 0.3041, 0, 0.357]], "relaxed_in": "r²SCAN", "starting_structure": "a calculated one from the Alexandria database"}, "ground_state": {"method": "r²SCAN", "program": "dft", "energy_above_hull_meV_per_atom": 19, "magnetic_order": "none"}, "notes_on_the_results": {"notes": ["By Löwdin's projections in the DFT code, Au's d orbitals hold 9.80 electrons, and dxy + dx²−y² − (dxz + dyz)/2 − dz² is −0.01, with z along the axis of Vzz. These counts move charge from anions to cations, so they compare only between sites with like neighbours, and to about 0.03 electron. A positive imbalance makes Vzz more positive, but uneven p orbitals, which aren't counted, often outweigh it.", "The gradient at Au is less sure than the known error says. Those of linear gold(I) were 11 to 38% too small, and those of square-planar gold(III) up to 1.9 mm/s off, most of all where the measured one is near zero.", "At Ag1 and Ag2, a coarser mesh of k-points may change the gradient by up to a quarter, or by 0.04 × 10²¹ V/m² where it is small.", "Where the asymmetry is near 1, Vzz's sign and axis say little.", "The remaining notes are on the crystal's structure and ground state.", "Another structure of this formula, one from Alexandria in space group Immm, lies 18 meV per atom below the crystal."]}, "run_times": {"this_property": ["r²SCAN single point with electric field gradients (6 atoms, 3,840 k-points): 96 s on 16 vCPUs (Intel Xeon).", "r²SCAN single point with electric field gradients on a coarser k-mesh as a check (6 atoms, 2,100 k-points): 57 s on 4 vCPUs (Intel Xeon).", "r²SCAN single point (6 atoms, 972 k-points): 89 s on 4 vCPUs (Intel Xeon).", "Together these used 35 vCPU-minutes."]}}